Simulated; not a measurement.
{"fragment": "AlBrI3", "formula": "AlBrI3", "face": "Al₃Ti(110)", "about": "Part of a network of reactions for the thermal atomic layer deposition of Al3Ti on itself. The slab was cut from the crystal at rev-vdW-DF2's lattice (a = 3.833, c = 8.610 Å), and is 8.1 Å thick, with its lowest 57% of atoms held and Al outermost. In rev-vdW-DF2 it had the lowest surface energy of 23 endings of 9 low-index faces that aren't polar, each in its smallest cell, at chemical potentials midway between those of the film's equilibria with its two neighbouring solids. In rev-vdW-DF2's tests of this slab with Cl, CO and an adatom, a finer k-mesh than the energies' moved an energy of adsorption by up to 0.03 eV (1.9%), a wider cell (where the site was the same) by 0.007 eV (0.5%), and more held layers by 0.07 eV (4.5%), where the percentages are of those energies' mean size.", "method": "Plane-wave PAW DFT. rev-vdW-DF2 made the structures and vibrations, from starts that learned potentials proposed, and r²SCAN+rVV10, optB88-vdW and RPBE are single points on those structures. optB88-vdW is close kin to rev-vdW-DF2, so their agreement shows little, and RPBE has no dispersion, so it binds large fragments too weakly. A star marks what is adsorbed. Each fragment is alone in its cell on a clean face, where a film that grows is crowded and rough. Energies are electronic, with no zero-point energy unless they say so. The slab is Al66Ti18, with its lowest 48 atoms held, in a cell of 1.40 nm² by 27.5 Å, with a dipole correction. Its k-mesh is 2×2 shifted for structures and 3×3 shifted for energies, which are extrapolated from a Gaussian smearing of 0.2 eV. Each energy had a search for lower electronic states. rev-vdW-DF2's also tested for a magnet, and the other methods have spin only where it found one. Free molecules and solids were relaxed in rev-vdW-DF2 too, in cells and meshes of their own, and each method has one cutoff for them and the slab. Atoms count as bonded within 1.22 times the sum of their covalent radii plus 0.1 Å, and hollows of different stacking aren't told apart. Wavenumbers are with the slab held still, so by the reduced mass the stretch of a bond to one of its atoms is too low, by up to about half where that atom is much the lighter.", "search": "The learned potential PET-MAD relaxed 112 starts, which were made by docking it at random sites. It then tried 96 changes to the lowest. Another learned potential relaxed 144 more starts. DFT relaxed 5 of the proposed structures.", "known_errors": ["Against 9 binding energies of H, O and small molecules on Ru, Rh and Ir, derived from measurements, the mean absolute error was 0.33 eV (29% of the mean size) in rev-vdW-DF2, 0.49 (43%) in r²SCAN+rVV10, 0.33 (29%) in optB88-vdW and 0.29 (25%) in RPBE. In rev-vdW-DF2, all of them were too strong. RPBE's error is mostly that of NH₃ and two alkanes, which it binds too weakly or not at all. In rev-vdW-DF2, 7 differences between them of over 0.2 eV (0.61 on average) were 25% off, and 100% had the right sign. So rev-vdW-DF2 missed our pass mark (0.2 eV and 25%, with differences under 50% off and 85% right in sign). Trends between faces are barely tested. No measured case had a halogen, a precursor or a large ligand, or was on Mo or a compound.", "In all 26 whole reactions that were checked against tabulated enthalpies (of metal halides, carbonyls and RuO₄), all four methods put the way from the gaseous precursor to the film too far uphill, by a mean 1.6 to 1.9 eV a molecule (47% to 57% of the mean size). Their spread doesn't show this error, and how it's shared among the steps is unknown.", "A random 75 early fragments were searched again, about three times as hard and from another seed. In rev-vdW-DF2 that found a state over 0.1 eV lower (3% of a mean formation energy) in 6 of them, by at most 0.8 eV. The larger ones among them had had about 50 to 65 starts on PET-MAD, where later ones have 112."], "first_starts_that_became_something_else_on_PET-MAD": {"AlBrI* + 2 I*": 30, "AlBrI2* + I*": 28, "AlI2* + Br* + I*": 19, "AlI3* + Br*": 8}, "formation_energy_eV": {"reaction": "Al(solid) + HBr(g) + 3 HI(g) → AlBrI3* + 2 H2(g)", "rev-vdW-DF2": -5.74, "r²SCAN+rVV10": -5.94, "optB88-vdW": -6.15, "RPBE": -4.54, "range": "1.61 eV, 29% of their mean size (0.41 eV without RPBE)", "signs": "agree"}, "in_rev-vdW-DF2": {"bonded": "I to 1 Al (×2)", "bonds_to_the_slab_Å": {"I3–Al(s)": [2.91], "I5–Al(s)": [2.92]}, "own_bonds_Å": {"Al1–Br2": 2.27, "Al1–I3": 2.62, "Al1–I4": 2.56, "Al1–I5": 2.62}, "bader_charge_e": -0.75, "bader_charges_e": {"Al1": 2.12, "Br2": -0.75, "I3": -0.71, "I4": -0.7, "I5": -0.71}, "work_function_eV": {"clean": 4.3, "with_it": 4.93}, "largest_move_of_a_slab_atom_Å": 0.1, "wavenumbers_cm-1": "10 13 17 29 33 47 55 62 78 83 88 143 283 307 421", "poses_and_their_eV_above_it_on_the_structures_mesh": [["I to 1 Al (×2)", 0.0], ["Br to 1 Al; I to 1 Al (×2)", 0.04], ["I to 1 Al (×2)", 0.05]], "structure_Å": "Al1 0.00 0.00 3.88; Br2 -0.11 -0.03 6.15; I3 -1.49 1.93 2.94; I4 2.35 0.42 2.95; I5 -0.99 -2.27 3.01; Al(s) -0.96 1.92 0.08; Al(s) -0.95 -2.33 0.09"}, "run_times": ["a search for a fragment's poses with the learned potential PET-MAD (89 atoms): 493 s on 16 vCPUs (Intel Xeon).", "relaxations with a learned potential, and not DFT (89 atoms): 17 s on one shared H100.", "rev-vdW-DF2 relaxation of a slab, 6 runs (84 to 89 atoms): 22 to 91 s each on 16 vCPUs (AMD EPYC).", "rev-vdW-DF2 single point on a slab, with a search for lower electronic states, 3 runs (84 to 89 atoms): 15 to 220 s each on 16 vCPUs (AMD EPYC).", "r²SCAN+rVV10 single point on a slab, with a search for lower electronic states, 2 runs (84 to 89 atoms): 85 to 111 s each on 16 vCPUs (AMD EPYC).", "optB88-vdW single point on a slab, with a search for lower electronic states, 2 runs (84 to 89 atoms): 29 to 38 s each on 16 vCPUs (AMD EPYC).", "RPBE single point on a slab, with a search for lower electronic states, 2 runs (84 to 89 atoms): 21 to 30 s each on 16 vCPUs (AMD EPYC).", "rev-vdW-DF2 force constants of an adsorbate by finite differences in the DFT code (89 atoms): 667 s on 16 vCPUs (Intel Xeon)."]}